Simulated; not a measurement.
{"formula": "YRhSb2", "space_group": "P4/nmm", "property": "optical response and colour of a metal", "method": {"name": "r²SCAN", "program": "dft", "known_error": "In our tests on 21 metals, its reflectance near 633 nm missed the measured one by 4 percentage points in the median, but by 19 to 28 in copper, TiN and AuAl₂, and in an earlier test by 38 in VN."}, "notes": ["The spectrum is that of independent particles, without local fields or spin–orbit coupling. The free electrons' damping isn't calculated, but taken as 0.1 eV. The transitions between bands are smeared by 0.1 eV, and their lifetimes, which would smooth peaks and dips, are left out.", "A reflectance is a flat surface's at normal incidence, and the colour is that of its mirror reflection in daylight. They and ε are means over polarisations. The film is free-standing and has that mean ε, and the sunlight is AM1.5G. The sphere is far smaller than the wavelength, and a value for a range is a mean over photon energy.", "These are the figures of the magnetic order that is given, and can change much with that order. The plasma energy and colour can be far off if the moments are false.", "The lowest plasmon is taken as the first energy at which ε₁ rises through zero with an ε₂ under 2, or under 5 if that zero is sharp. The strongest peak of energy loss can lie far higher. Over 8 eV ε₁ often grazes zero, so the plasmon can be many eV wide, and another zero could have counted. Its energy hasn't been tested against measurement.", "The remaining notes are on the crystal's structure and ground state.", "The magnetic orders were compared without spin–orbit coupling, which is strong on Rh, and can change which is lowest."], "caution": "The crystal's structure or ground state is in some doubt; see the notes after the results.", "structure": {"origin_choice": 2, "cell": {"a": 4.372, "c": 9.634}, "sites": [["Y", "2c", 0.25, 0.25, 0.2482], ["Rh", "2a", 0.75, 0.25, 0], ["Sb", "2b", 0.75, 0.25, 0.5], ["Sb", "2c", 0.25, 0.25, 0.8466]], "relaxed_in": "r²SCAN", "starting_structure": "a calculated one from the Alexandria database"}, "values": {"unscreened_plasma_energy_of_free_electrons_eV": 4.4, "least_unscreened_plasma_energy_over_polarisations_eV": 2.99, "polarisation_of_plasmon_and_onset": "across c", "lowest_plasmon_eV": 15.98, "interband_onset_eV": null, "reflectance_percent": {"450 nm": 49, "550 nm": 50, "633 nm": 60, "650 nm": 61}, "permittivity_at_633_nm": {"ε1": -7.4, "ε2": 12}, "interband_ε2": {"0.5 eV": 87, "0.75 eV": 59, "1 eV": 46, "1.25 eV": 27, "1.5 eV": 19, "2 eV": 12, "3 eV": 11, "5 eV": 7.4}, "plasmonic_quality_−ε1/ε2_at_633_nm": 0.6, "colour_CIELAB": {"L*": 77, "a*": 6, "b*": 4, "C*": 7}, "sunlight_absorbed_by_an_opaque_piece_percent": 37, "daylight_through_a_10_nm_film_percent": 36, "width_of_hyperbolic_range_eV": 0.0, "absorption_of_a_small_sphere_in_water_um2_per_um3": {"400 to 700 nm": 20, "700 to 1350 nm": 5.0}, "mean_interband_ε2_from_800_to_2500_nm": 44}, "ground_state": {"method": "r²SCAN", "program": "dft", "energy_above_hull_meV_per_atom": 100, "magnetic_order": "ferromagnetic", "kind_of_order_is_decided_in_this_method": false}, "notes_on_the_results": {"notes": ["The free electrons' plasma energy is 4.40 eV (5.0 across c and 3.0 along c). The plasmon is given for light polarised across c, where the crystal conducts best. That polarisation's ε₁ first rises through zero at 5.13 eV, but with an ε₂ of 6.3 that is too damped to count as a plasmon. The lowest zero that is sharp, or has little loss, is the plasmon at 15.98 eV.", "For light polarised across c, the ε₂ of the transitions between bands is already over 1 at 0.3 eV, the lowest energy that is looked at, so no onset is given. A clear window, in which it stays under 1 just above the plasmon, is looked for only where the plasmon lies under 5 eV.", "At 633 nm, by axis, ε is −11 + 13i across c and 0.54 + 11i along c. Depending on the polarisation, it reflects 68% across c and 43% along c, a contrast of 25 points.", "The absorption of a small sphere of it in water has no strong, clear peak between 0.5 and 5 eV, but rises to 61 μm² per μm³ by 5 eV. The sphere's plasmon needs ε₁ near −3.5 and a small ε₂.", "From 1.87 eV to 4.71 eV, ε₁ is negative for one polarisation and positive for another, and that is the widest of several such stretches. But to count as hyperbolic it has to be larger in size than ε₂ in both, and no such range is 0.05 eV wide. Within that stretch it comes nearest at 3.80 eV, where ε is −3.8 + 7.6i across c and 4.2 + 7.3i along c.", "The remaining notes are on the crystal's structure and ground state.", "The magnetic order is undecided, since the lowest states are too close to rank with confidence. DFT often gives a metal weak moments that the real one lacks, so this one's may not be real."]}, "run_times": {"this_property": ["r²SCAN single point with independent-particle optics (8 atoms, 486 k-points, 133 bands, k·p interpolation between the k-points, spin-polarised): 2.9 min on 4 vCPUs (AMD EPYC)."]}}